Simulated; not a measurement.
{"formula": "MgFeIrO6", "space_group": "P-31c", "property": "magnetic moments under pressure", "method": {"name": "r²SCAN+U (U = 2.5 eV on Fe), from cells of slightly less and more volume with the shape and atoms relaxed, at 0 K", "program": "dft", "known_error": "In our tests of r²SCAN on three strongly magnetic metals, the net moment's fall with pressure was within 12% of the measured one in two of them, but three times too small in YFe₂, and in 29 crystals whose d ln m/d ln V was 1 or more, another meta-GGA found no magnetic order in half, and typically differed by a factor of two in the rest."}, "notes": ["The values leave out spin–orbit coupling.", "The remaining notes are on the crystal's structure and ground state.", "The magnetic orders were compared without spin–orbit coupling, which is strong on Ir, and can change which is lowest.", "r²SCAN+U can choose the wrong magnetic order, or give one to a crystal that really has none."], "caution": "The crystal's structure or ground state is in some doubt; see the notes after the results.", "values": {"log_moment_slope_with_log_volume": 0.39, "hydrostatic_bulk_modulus_GPa": 167}, "structure": {"cell": {"a": 4.996, "c": 8.608}, "sites": [["Mg", "2c", "1/3", "2/3", 0.25], ["Fe", "2b", 0, 0, 0], ["Ir", "2d", "2/3", "1/3", 0.25], ["O", "12i", 0.0205, 0.3509, 0.6265]], "relaxed_in": "r²SCAN+U (U = 2.5 eV on Fe)", "starting_structure": "a calculated one from the Alexandria database"}, "ground_state": {"method": "r²SCAN+U", "program": "dft", "energy_above_hull_meV_per_atom": 122, "magnetic_order": "ferrimagnetic"}, "notes_on_the_results": {"notes": ["With 2% less and more volume (steps of 0.02 in ln V), and the shape and atoms relaxed, in the same magnetic order, the pressure changes by +3.47 and −3.19 GPa, which is a bulk modulus of 167 GPa. Each 1% of volume changes a by 0.27% and c by 0.45%.", "The integral of the spin density's size, which is 0.63 μB per atom, changes by −0.83% when squeezed and by +0.72% when stretched, so d ln m/d ln V is 0.39. The net moment changes by +0.008 and −0.005 μB per formula unit.", "The remaining notes are on the crystal's structure and ground state.", "The crystal comes out as a metal with its U, which suits insulators: a U favours moments, and an order of charges or orbitals that would open a gap can be missed.", "Spin–orbit coupling takes the ground state's density of states at the Fermi level from 0.28 to 0.35 per eV per atom."]}, "run_times": {"this_property": ["r²SCAN+U relaxation in a fixed cell, 5 runs (18 atoms, 600 k-points, spin-polarised): from 22 s (1 step) to 53 s (4 steps) on 16 vCPUs (AMD EPYC), summing to 2.8 min."]}}